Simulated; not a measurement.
{"formula": "TlSr2TaO6", "space_group": "P2_1/c", "property": "effective masses", "method": {"name": "r²SCAN without spin–orbit coupling or phonons, as the bare bands' conductivity masses, averaged over each edge's carriers at 300 K", "program": "The DFT code and BoltzTraP2 26.3.1", "known_error": "In our tests against HSE06 with spin–orbit coupling, r²SCAN's mean masses were 8% off for the electrons of 12 semiconductors and 13% off for the holes of nine, which were mostly too light."}, "notes": ["A carrier's mass is the harmonic mean over directions.", "The distance to the next band is the least at one k-point, among the states within 0.1 eV of the edge.", "Spin–orbit coupling on its heavy atoms can change the masses markedly.", "Coordinates of k are in the reciprocal axes of the conventional cell.", "The remaining notes are on the crystal's structure and ground state.", "The gap in r²SCAN is typically 20 to 30% too narrow, by our tests."], "structure": {"cell": {"a": 5.786, "b": 5.888, "c": 10.042, "beta": 125.12}, "sites": [["Tl", "2a", 0, 0, 0], ["Sr", "4e", 0.2583, 0.0415, 0.749], ["Ta", "2d", 0.5, 0, 0.5], ["O", "4e", 0.1818, 0.0274, 0.2662], ["O", "4e", 0.2653, 0.693, 0.0413], ["O", "4e", 0.358, 0.2255, 0.0479]], "relaxed_in": "r²SCAN", "starting_structure": "a calculated one from the Alexandria database"}, "values": {"electron_mass_mₑ": 0.47, "electron_masses_by_direction_mₑ": {"at 10° from the normal to the ab plane": 0.43, "along b": 0.47, "at 10° from a": 0.52}, "electron_density_of_states_mass_mₑ": 0.5, "effective_density_of_conduction_states_at_300_K_per_cm3": 9e+18, "conduction_bottom_at": "Γ", "distance_to_the_next_conduction_band_eV": 0.0, "hole_mass_mₑ": 2.0, "hole_masses_by_direction_mₑ": {"along b": 1.7, "along a": 1.7, "normal to the ab plane": 3.3}, "hole_density_of_states_mass_mₑ": 4.1, "effective_density_of_valence_states_at_300_K_per_cm3": 2.1e+20, "valence_top_at": "zone-boundary point k = (0.5, 0, 0)", "distance_to_the_next_valence_band_eV": 0.0}, "ground_state": {"method": "r²SCAN", "program": "dft", "energy_above_hull_meV_per_atom": 0, "magnetic_order": "none"}, "run_times": {"this_property": ["r²SCAN single point with band energies, 6 runs (20 atoms, 36 k-points): from 6 s (bands at 63 k-points) to 13 s (bands at 320 k-points) on 16 vCPUs, summing to 63 s.", "BoltzTraP2, band interpolation and Boltzmann transport (20 atoms, 9 bands, 701 irreducible k-points): 33 s on 4 vCPUs (AMD EPYC).", "Together these used 19 vCPU-minutes."]}}